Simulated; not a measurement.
{"formula": "RbPuWO6", "space_group": "Imma", "property": "magnetic ground state among collinear orders", "method": {"name": "r²SCAN", "program": "dft", "known_error": "On compounds of Ce, Yb and the actinides in our tests, it told rightly whether a magnet has a net moment or is an antiferromagnet in 29 of 41, and gave moments to 30 of 43 that have no magnetic order."}, "notes": ["The moments are spins alone, and a site's is that within a sphere whose radius is about 0.4 of its atom's shortest bond.", "A label such as O2 counts that element's sites, in the structure's order.", "The values with spin–orbit coupling rest on a further run, with no atom moved and the spins started along c. All the others leave it out. A small change in an actinide's spin doesn't show that the coupling matters little.", "A partly filled 5f shell has several states in r²SCAN, and a calculation can end in one that is up to 0.1 eV per atom above the lowest, with another gap and another ranking of the magnetic orders.", "The moments on plutonium are the spins alone, without the orbital moment, which opposes the spin and is usually as large or larger. The real moments on plutonium, and their order, may be quite different, or they may vanish.", "The fillings of the 5f orbitals in these states weren't compared, so some of the difference between them may not be a coupling of the spins.", "r²SCAN puts the filled 5f levels of plutonium too high and the empty ones too low, so the real gap may be much wider than r²SCAN's, as it was by 1.5 to 2 eV in our tests of three dioxides.", "With spin–orbit coupling a gap in r²SCAN is usually too narrow, so it needn't be nearer the real one than the gap without."], "caution": "Some of these results are doubtful; see the notes after them.", "values": {"magnetic_order": "antiferromagnetic", "kind_of_order_is_decided_in_this_method": true, "net_moment_μB_per_formula_unit": 0.0, "site_moments_μB": {"Pu": [2.7, -2.7], "O2": [0.09, -0.09]}, "with_spin_orbit": {"sizes_of_spin_moments_μB": {"Pu": 2.52}}, "without_it_on_the_same_k_points": {"sizes_of_spin_moments_μB": {"Pu": 2.7}}, "list_of_orders": [{"order": "the ground state's order (spins opposed in none of the Pu–Pu pairs at 3.85 Å and half at 6.52 Å)", "energy_meV_per_magnetic_atom": -93}, {"order": "spins opposed in half of the Pu–Pu pairs at 3.85 Å and half at 6.52 Å", "energy_meV_per_magnetic_atom": -84}, {"order": "spins opposed in all of the Pu–Pu pairs at 3.85 Å and none at 6.52 Å", "energy_meV_per_magnetic_atom": -77}, {"order": "spins opposed in all of the Pu–Pu pairs at 3.85 Å and half at 6.52 Å", "energy_meV_per_magnetic_atom": -75}, {"order": "parallel spins", "energy_meV_per_magnetic_atom": 0}]}, "structure": {"cell": {"a": 7.416, "b": 7.664, "c": 10.718}, "sites": [["Rb", "4e", 0, 0.25, 0.6188], ["Pu", "4a", 0, 0, 0], ["W", "4c", 0.25, 0.25, 0.25], ["O", "4e", 0, 0.25, 0.2951], ["O", "4e", 0, 0.25, 0.921], ["O", "16j", 0.2066, 0.0727, 0.1291]], "relaxed_in": "r²SCAN", "starting_structure": "a calculated one from the Alexandria database"}, "ground_state": {"method": "r²SCAN", "program": "dft", "energy_above_hull_meV_per_atom": 81}, "notes_on_the_results": {"notes": ["By their coarse meshes of k-points, the list's energies can be several meV off.", "Spins are parallel out to 3.83 Å, and opposed in half of the Pu–Pu pairs at 6.52 Å and in all at 7.42 Å. The spins form alternating (101) layers, 6.1 Å apart.", "This is the lowest state found from nine collinear starts. The list's distances and energies, per Pu, are from rougher runs with fewer k-points, on the structure relaxed from parallel spins. With the two compared states relaxed and with the full k-points, this state lies 98 meV per Pu below parallel spins. The list leaves out further states, from −74 up.", "In its magnetic order, a distortion shifts atoms by up to 0.06 Å, which is averaged out in the structure that is given.", "The ground state's band edges weren't searched for again with spin–orbit coupling, so its gap with that may be too wide."]}}